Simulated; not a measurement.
{"formula": "NaLi4Cl5", "space_group": "C2/m", "property": "spin–orbit splittings at the band edges", "method": {"name": "r²SCAN with spin–orbit coupling", "program": "dft", "known_error": "In our tests on 11 semiconductors with no atom heavier than tellurium, r²SCAN's split-off energies were typically 5% under the measured ones (in Carrier and Wei, arXiv:cond-mat/0403409), while its gaps are usually too narrow, and its spin splittings have had only one test against measurement (Sakano et al., arXiv:1205.3005)."}, "notes": ["The bands, and so the gap, were made self-consistent with spin–orbit coupling, with no atom moved.", "The crystal has an inversion, which with time reversal keeps every level twofold, so no band's spins are split.", "The remaining notes are on the crystal's structure and ground state.", "The gap of a halide in r²SCAN is typically 25 to 35% too narrow, by our tests."], "structure": {"cell": {"a": 12.245, "b": 3.68, "c": 9.086, "beta": 119.41}, "sites": [["Na", "2a", 0, 0, 0], ["Li", "4i", 0.1966, 0, 0.7929], ["Li", "4i", 0.4001, 0, 0.596], ["Cl", "2c", 0, 0, 0.5], ["Cl", "4i", 0.2051, 0, 0.3098], ["Cl", "4i", 0.3943, 0, 0.1108]], "relaxed_in": "r²SCAN", "starting_structure": "a calculated one from the Alexandria database"}, "values": {"r²SCAN_gap_without_the_coupling_eV": 6.85, "r²SCAN_gap_with_the_coupling_eV": 6.82, "valence_top_at": "Γ", "conduction_bottom_at": "Γ", "valence_split_off_energy_eV": 0.13, "valence_spin_splitting_meV": 0, "valence_spin_splitting_coefficient_α_eV_Å": 0, "conduction_spin_splitting_meV": 0, "conduction_spin_splitting_coefficient_α_eV_Å": 0}, "ground_state": {"method": "r²SCAN", "program": "dft", "energy_above_hull_meV_per_atom": 12, "magnetic_order": "none"}, "notes_on_the_results": {"notes": ["Without the coupling, the valence edge at Γ has three levels within 15 meV. With it, the second pair of levels there lies 9.7 meV lower than the first, and the third 133 meV lower. That fits one threefold level which the crystal field has split, with a split-off energy of 128 meV, though the levels' orbitals weren't examined.", "Without the coupling, the conduction edge isn't a threefold level that lies clear of the other bands, so it gets no split-off energy."]}, "run_times": {"this_property": ["r²SCAN+SOC single point with band energies (10 atoms, 54 k-points, with a search for the band edges over many further k-points): 10 s on 16 vCPUs (Intel Xeon)."]}}